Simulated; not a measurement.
{"formula": "Fe4CoB2P", "space_group": "I4/mcm", "property": "optical response and colour of a metal", "method": {"name": "r²SCAN", "program": "dft", "known_error": "In our tests on 21 metals, its reflectance near 633 nm missed the measured one by 4 percentage points in the median, but by 19 to 28 in copper, TiN and AuAl₂, and in an earlier test by 38 in VN."}, "notes": ["The spectrum is that of independent particles, without local fields or spin–orbit coupling. The free electrons' damping isn't calculated, but taken as 0.1 eV. The transitions between bands are smeared by 0.1 eV, and their lifetimes, which would smooth peaks and dips, are left out.", "A reflectance is a flat surface's at normal incidence, and the colour is that of its mirror reflection in daylight. They and ε are means over polarisations. The film is free-standing and has that mean ε, and the sunlight is AM1.5G. The sphere is far smaller than the wavelength, and a value for a range is a mean over photon energy.", "These are the figures of the magnetic order that is given, and can change much with that order. The plasma energy and colour can be far off if the moments are false.", "The lowest plasmon is taken as the first energy at which ε₁ rises through zero with an ε₂ under 2, or under 5 if that zero is sharp. The strongest peak of energy loss can lie far higher. Over 8 eV ε₁ often grazes zero, so the plasmon can be many eV wide, and another zero could have counted. Its energy hasn't been tested against measurement.", "The remaining notes are on the crystal's structure and ground state.", "r²SCAN puts the magnetic metals Cr, Fe and Co too low in energy beside many of their compounds, so one that has been made can seem unstable, most of all where that element is among its competing phases.", "r²SCAN can give a metal moments that are too large, or that the real one lacks, and can choose the wrong order."], "values": {"unscreened_plasma_energy_of_free_electrons_eV": 3.7, "least_unscreened_plasma_energy_over_polarisations_eV": 3.4, "polarisation_of_plasmon_and_onset": "across c", "lowest_plasmon_eV": 23.59, "interband_onset_eV": null, "reflectance_percent": {"450 nm": 48, "550 nm": 52, "633 nm": 51, "650 nm": 52}, "permittivity_at_633_nm": {"ε1": 1.0, "ε2": 19}, "interband_ε2": {"0.5 eV": 58, "0.75 eV": 57, "1 eV": 37, "1.25 eV": 26, "1.5 eV": 21, "2 eV": 18, "3 eV": 13, "5 eV": 7.8}, "colour_CIELAB": {"L*": 77, "a*": -1, "b*": 4, "C*": 4}, "sunlight_absorbed_by_an_opaque_piece_percent": 43, "daylight_through_a_10_nm_film_percent": 25, "width_of_hyperbolic_range_eV": 0.0, "absorption_of_a_small_sphere_in_water_um2_per_um3": {"400 to 700 nm": 16, "700 to 1350 nm": 5.8}, "mean_interband_ε2_from_800_to_2500_nm": 39}, "structure": {"cell": {"a": 5.398, "c": 10.393}, "sites": [["Fe", "16l", 0.1682, 0.6682, 0.14], ["Co", "4c", 0, 0, 0], ["B", "8h", 0.3795, 0.8795, 0], ["P", "4a", 0, 0, 0.25]], "relaxed_in": "r²SCAN", "starting_structure": "a calculated one from the Materials Project"}, "ground_state": {"method": "r²SCAN", "program": "dft", "energy_above_hull_meV_per_atom": 59, "magnetic_order": "ferromagnetic"}, "notes_on_the_results": {"notes": ["The DFT code found the electrons' ground state again for the spectrum, with its own PAW datasets, at the structure that an earlier build had relaxed. The spectrum's ε₁ includes, at each photon energy, the part from the empty bands above those that are summed, and from the atoms' cores where their datasets allow that.", "The free electrons' plasma energy is 3.70 eV (3.8 across c and 3.4 along c). The plasmon is given for light polarised across c, where the crystal conducts best. That polarisation's ε₁ first rises through zero at 1.79 eV, but with an ε₂ of 18 that is too damped to count as a plasmon. The lowest zero that is sharp, or has little loss, is the plasmon at 23.59 eV.", "For light polarised across c, the ε₂ of the transitions between bands is already over 1 at 0.3 eV, the lowest energy that is looked at, so no onset is given. A clear window, in which it stays under 1 just above the plasmon, is looked for only where the plasmon lies under 5 eV.", "The absorption of a small sphere of it in water has no strong, clear peak between 0.5 and 5 eV, but rises to 54 μm² per μm³ by 5 eV. The sphere's plasmon needs ε₁ near −3.5 and a small ε₂.", "From 2.30 eV to 3.56 eV, ε₁ is negative for one polarisation and positive for another, and that is the widest of several such stretches. But to count as hyperbolic it has to be larger in size than ε₂ in both, and no such range is 0.05 eV wide. Within that stretch it comes nearest at 3.16 eV, where ε is 1.3 + 11i across c and −1.4 + 12i along c."]}, "run_times": {"this_property": ["r²SCAN single point with independent-particle optics (16 atoms, 600 k-points, 103 empty bands, k·p interpolation between the k-points, spin-polarised): 94 s on 16 vCPUs (Intel Xeon)."]}}